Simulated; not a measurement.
{"formula": "Cs2AgGdCl6", "space_group": "Fm-3m", "property": "magnetic ground state among collinear orders", "method": {"name": "r²SCAN+rVV10", "program": "dft", "known_error": "On compounds whose moments are Gd's in our tests, it told rightly whether a magnet has a net moment or is an antiferromagnet in 74 of 88, and gave a net moment to 14 of the 68 antiferromagnets. Its competing phases and elements may have used any of our builds. Put on one zero, their energies agreed within 0.13 meV per atom in nine of ten, but about one magnetic run in fifty ended in another state."}, "notes": ["The moments are spins alone, and a site's is that within a sphere whose radius is about 0.4 of its atom's shortest bond.", "The gap of a halide in r²SCAN+rVV10 is typically 25 to 35% too narrow, by our tests."], "caution": "Some of these results are doubtful; see the notes after them.", "values": {"magnetic_order": "ferromagnetic", "kind_of_order_is_decided_in_this_method": false, "net_moment_μB_per_formula_unit": 7.0, "magnetisation_T": 0.27, "site_moments_μB": {"Gd": 6.94}, "list_of_orders": [{"order": "spins opposed in 2/3 of the Gd–Gd pairs at 7.55 Å", "energy_meV_per_magnetic_atom": -0.1}, {"order": "spins opposed in half of the Gd–Gd pairs at 7.55 Å", "energy_meV_per_magnetic_atom": -0.1}, {"order": "parallel spins", "energy_meV_per_magnetic_atom": 0}]}, "structure": {"cell": {"a": 10.677}, "sites": [["Cs", "8c", 0.25, 0.25, 0.25], ["Ag", "4a", 0, 0, 0], ["Gd", "4b", 0.5, 0.5, 0.5], ["Cl", "24e", 0.2522, 0, 0]], "relaxed_in": "r²SCAN+rVV10", "starting_structure": "a calculated one from the Materials Project"}, "ground_state": {"method": "r²SCAN+rVV10", "program": "dft", "energy_above_hull_meV_per_atom": 0}, "notes_on_the_results": {"notes": ["By their coarse meshes of k-points, the list's energies can be several meV off.", "The magnetic order is undecided, since the lowest states are too close to rank with confidence. One of them has opposed spins and no net moment, and the values are for another. The spins lie 7.5 Å or more apart and hardly couple, so they would be paramagnetic at all but the lowest temperatures.", "No state is clearly lower than this one, of those found from three collinear starts. The list's distances and energies, per Gd, are from rougher runs with fewer k-points, on the structure relaxed from parallel spins. With the full k-points, and relaxed only where that promised a gain, the best other state lies 0.1 meV per Gd lower. That is so slight that parallel spins are shown by convention."]}}